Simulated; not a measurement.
{"formula": "YB6", "space_group": "Pm-3m", "property": "Raman spectrum", "method": {"name": "harmonic modes at Γ, from force constants by perturbation theory in r²SCAN", "program": "The DFT code, with our own scripts for the modes and their symmetries", "known_error": "In our tests on 8 metals, half of 23 measured Raman lines were met within 2.1%, but three were 13 to 15% off."}, "notes": ["The lines' areas aren't calculated.", "The k-points can move a metal's low modes far: in our tests a denser mesh raised one by half in one metal, and made a large imaginary one real in another."], "caution": "Some of these results are doubtful; see the notes after them.", "values": {"lines_allowed_by_symmetry": 3, "strongest_line_cm-1": null, "strongest_line_percent_of_area": null, "strongest_line_efficiency_1e-9_per_cm_per_sr": null, "total_efficiency_1e-9_per_cm_per_sr": null, "lines": [{"frequency_cm-1": 714, "symmetry": "T2g", "kinetic_energy_and_motion": "B 100%; stretches B–B"}, {"frequency_cm-1": 1198, "symmetry": "Eg", "kinetic_energy_and_motion": "B 100%; stretches B–B"}, {"frequency_cm-1": 1347, "symmetry": "A1g", "kinetic_energy_and_motion": "B 100%; stretches B–B"}], "optical_modes_by_where_symmetry_allows_them": {"Raman": "A1g + Eg + T2g", "infrared": "2T1u", "neither Raman nor infrared": "T1g + T2u"}}, "structure": {"cell": {"a": 4.089}, "sites": [["Y", "1a", 0, 0, 0], ["B", "6f", 0.1989, 0.5, 0.5]], "relaxed_in": "r²SCAN", "starting_structure": "a calculated one from the Materials Project"}, "ground_state": {"method": "r²SCAN", "program": "dft", "energy_above_hull_meV_per_atom": 13, "magnetic_order": "none"}, "notes_on_the_results": {"notes": ["In r²SCAN the crystal has no gap, so any laser would be in resonance.", "In its harmonic spectrum, by frozen waves, a mode at Γ or on the zone's boundary is too soft, beside the calculation's noise, to be sure of its frequency or that it's real."]}, "run_times": {"this_property": ["r²SCAN DFPT Γ-point phonons with their ground state (7 atoms, 1,372 k-points): 32 s on 16 vCPUs (AMD EPYC)."]}}